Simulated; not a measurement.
{"formula": "CsBiCuBr6", "space_group": "P1", "property": "band gap", "method": {"name": "HSE06, without phonons or spin–orbit coupling, but for the values that name the coupling", "program": "dft", "known_error": "In our tests on 44 magnetic insulators of 3d metals, HSE06 missed the measured gap, mostly an edge of absorption, by 0.7 eV on average, and was usually too wide."}, "notes": ["The least direct gap is taken within one spin.", "HSE06's band edges were sought on its k-mesh, at points where the ground state's bands lie at or near their edges, and where its own levels pointed to a narrower gap. So a place that symmetry doesn't fix is usually taken from those bands, and is only rough.", "That is with the moments along c, and is only an estimate, since a magnet's band edges may be other states in the two methods.", "Coordinates of k are in the reciprocal axes of the conventional cell.", "The remaining notes are on the crystal's structure and ground state.", "r²SCAN binds monovalent Cu in halides too weakly against divalent Cu and the metal, by 0.3 to 0.5 eV for each Cu atom in our tests against measurement. So it makes the real CuCl, CuBr and CuI unstable, and halides with less Cu too stable.", "r²SCAN+rVV10 can choose the wrong magnetic order, or give one to a crystal that really has none."], "caution": "The crystal's structure or ground state is in some doubt; see the notes after the results.", "values": {"band_gap_eV": 1.58, "gap_type": "between opposite spins", "valence_top_at": "near k = (0.15, 0.17, 0.14)", "conduction_bottom_at": "zone-boundary point k = (0.5, −0.5, 0)", "least_direct_gap_eV": 1.74, "least_direct_gap_at": "near k = (0.33, 0.33, 0)", "band_gap_with_spin_orbit_eV": 1.51, "sizes_of_the_largest_moments_within_atomic_spheres_μB": {"Cu": 0.56}}, "structure": {"cell": {"a": 6.738, "b": 6.687, "c": 7.003, "alpha": 94.7, "beta": 102.35, "gamma": 101.23}, "sites": [["Cs", "1a", 0, 0, 0], ["Bi", "1a", 0.471, 0.5602, 0.5498], ["Cu", "1a", 0.8779, 0.2822, 0.4297], ["Br", "1a", 0.0754, 0.5663, 0.2961], ["Br", "1a", 0.2084, 0.1814, 0.5794], ["Br", "1a", 0.4267, 0.7668, 0.8832], ["Br", "1a", 0.5635, 0.3226, 0.2055], ["Br", "1a", 0.7109, 0.9182, 0.4358], ["Br", "1a", 0.8295, 0.4478, 0.7612]], "relaxed_in": "r²SCAN+rVV10", "starting_structure": "a calculated one from the Alexandria database"}, "ground_state": {"method": "r²SCAN+rVV10", "program": "dft", "energy_above_hull_meV_per_atom": 53, "band_gap_eV": 0.64, "band_gap_with_spin_orbit_eV": 0.58, "magnetic_order": "ferromagnetic", "kind_of_order_is_decided_in_this_method": false}, "notes_on_the_results": {"notes": ["The valence top is in the majority spin, and the conduction bottom in the other.", "The gap with spin–orbit coupling is HSE06's, less the 0.07 eV that the coupling takes from the gap in r²SCAN+rVV10 on this structure.", "The coupling changes the ground state's gap by at most a third, and on average narrows its direct gaps by under a third of the least one, so the bands are taken not to be inverted by it.", "The remaining notes are on the crystal's structure and ground state.", "The crystal's relaxation moved far from the starting structure.", "The magnetic order is undecided, since the lowest states are too close to rank with confidence.", "The gap depends on the order: in r²SCAN+rVV10 and on the same k-points, another state, with opposed spins and no net moment, has a gap that is 0.07 eV wider."]}, "run_times": {"this_property": ["HSE06 single point with band energies (9 atoms, 3×3×3 k-mesh, bands at 9 k-points, spin-polarised): 53 s on 16 vCPUs (Intel Xeon)."]}}